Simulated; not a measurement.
{"formula": "LuTaO4", "space_group": "C2/c", "property": "band gap under pressure", "method": {"name": "r²SCAN, from cells of slightly less and more volume with the shape and atoms relaxed, at 0 K", "program": "dft", "known_error": "In our tests of r²SCAN on nine mostly stiff crystals without moments, the gap's dE/d ln V was on average 1.0 eV from the measured one and its dE/dP 7 meV per GPa, though a soft crystal's error per GPa can be many times that."}, "notes": ["The slopes leave out spin–orbit coupling, which can change them.", "The remaining notes are on the crystal's structure and ground state.", "In a wide-gap oxide of Ti, V, Nb, Ta, Mo or W, the gap in r²SCAN is typically 0 to 15% below the measured edge of absorption, by our tests."], "caution": "Some of these results are doubtful; see the notes after them.", "values": {"gap_slope_with_pressure_meV_per_GPa": -4.0, "gap_slope_with_log_volume_eV": 0.69, "least_direct_gap_slope_with_log_volume_eV": 1.46, "hydrostatic_bulk_modulus_GPa": 172}, "structure": {"cell": {"a": 6.919, "b": 10.831, "c": 5.025, "beta": 131.05}, "sites": [["Lu", "4e", 0, 0.1314, 0.25], ["Ta", "4e", 0, 0.6033, 0.25], ["O", "8f", 0.1612, 0.2888, 0.6608], ["O", "8f", 0.246, 0.4684, 0.2173]], "relaxed_in": "r²SCAN", "starting_structure": "a calculated one from the Materials Project"}, "ground_state": {"method": "r²SCAN", "program": "dft", "energy_above_hull_meV_per_atom": 0, "band_gap_eV": 4.62, "band_gap_with_spin_orbit_eV": 4.58, "magnetic_order": "none"}, "notes_on_the_results": {"notes": ["With 2% less and more volume (steps of 0.02 in ln V), and the shape and atoms relaxed, the pressure changes by +3.59 and −3.27 GPa, which is a bulk modulus of 172 GPa. Each 1% of volume changes a by 0.27%, b by 0.46% and c by 0.23%, and the angles too.", "The r²SCAN gap changes by −12 meV when squeezed and by +16 meV when stretched, so dE/d ln V is 0.69 eV and dE/dP is −4.0 meV per GPa.", "The least direct gap changes by −28 meV when squeezed and by +31 meV when stretched, so its dE/d ln V is 1.46 eV and its dE/dP is −8.5 meV per GPa.", "A slope of under 1 eV in the volume is within the method's error, so even its sign is unsure."]}, "run_times": {"this_property": ["r²SCAN relaxation in a fixed cell, 9 runs (12 atoms, 288 k-points): from 9 s (2 steps) to 70 s (7 steps) on 16 vCPUs, summing to 4.8 min.", "r²SCAN single point with band energies, 3 runs (12 atoms, 75 k-points, bands at 64 k-points): 7 s each on 4 vCPUs (AMD EPYC), summing to 21 s.", "Together these used 78 vCPU-minutes."]}}